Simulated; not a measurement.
{"formula": "Ba2V2Te2O11", "space_group": "P2_1/m", "property": "relaxed structure and ground state", "method": {"name": "LDA", "program": "dft", "in_general": "The crystal is relaxed with density functional theory in a plane-wave PAW code, using LDA, the local density approximation, with spin. DFT starts from a learned potential's guess (PET-MAD or PET-OMat) where that lies near the starting structure, and from the starting structure too where the guess goes far. A few collinear magnetic orders are tried wherever a moment survives, and the relaxation keeps the starting symmetry unless such an order lowers it. All this is at 0 K, for perfectly ordered crystals, without zero-point energy, spin–orbit coupling, a Hubbard U or long-range dispersion forces.", "caveats": ["Its PAW files were made for PBE, and in tests two programs' LDA formation energies typically differed by 0.01 eV per atom, and by 0.02 in oxides."]}, "structure": {"cell": {"a": 7.309, "b": 7.538, "c": 9.371, "beta": 93.43}, "sites": [["Ba", "2e", 0.1233, 0.25, 0.3587], ["Ba", "2e", 0.8693, 0.25, 0.9262], ["V", "2e", 0.3902, 0.25, 0.0797], ["V", "2e", 0.6785, 0.25, 0.5183], ["Te", "4f", 0.2964, 0.0328, 0.7377], ["O", "2e", 0.1972, 0.25, 0.6449], ["O", "2e", 0.3464, 0.25, 0.8914], ["O", "2e", 0.4811, 0.25, 0.4258], ["O", "2e", 0.6213, 0.25, 0.1268], ["O", "2e", 0.6507, 0.25, 0.6912], ["O", "4f", 0.0813, 0.52, 0.8221], ["O", "4f", 0.1958, 0.5664, 0.5425], ["O", "4f", 0.2955, 0.072, 0.1473]], "relaxed_in": "LDA", "starting_structure": "a measured one from the Crystallography Open Database", "before_relaxation": {"space_group": "P2_1/m", "cell": {"a": 7.508, "b": 7.669, "c": 9.571, "beta": 93.57}, "sites": [["Ba", "2e", 0.128, 0.25, 0.3601], ["Ba", "2e", 0.8707, 0.25, 0.9299], ["V", "2e", 0.3898, 0.25, 0.077], ["V", "2e", 0.6846, 0.25, 0.5144], ["Te", "4f", 0.2884, 0.0362, 0.739], ["O", "2e", 0.1929, 0.25, 0.6481], ["O", "2e", 0.3382, 0.25, 0.8904], ["O", "2e", 0.4839, 0.25, 0.437], ["O", "2e", 0.6163, 0.25, 0.1204], ["O", "2e", 0.6766, 0.25, 0.6842], ["O", "4f", 0.0812, 0.5203, 0.8214], ["O", "4f", 0.1947, 0.5665, 0.5503], ["O", "4f", 0.2966, 0.0747, 0.1442]]}}, "values": {"volume_Å3_per_atom": 15.16, "density_g_per_cm3": 5.2, "formation_energy_eV_per_atom": -2.444, "band_gap_eV": 3.14, "least_direct_gap_eV": 3.17, "magnetic_order": "none"}, "measured": ["Measured at an unlisted temperature: a = 7.508 Å, b = 7.669 Å, c = 9.571 Å and β = 93.57° (Zhang et al., Inorganic Chemistry, 2010; COD 4317374). The relaxed volume is 6.3% smaller. In the measured cell, the relaxed fractional coordinates put every atom within 0.21 Å of its measured place."], "notes_on_the_results": {"notes": ["Relaxed Ba₂V₂Te₂O₁₁: space group P2_1/m, 34 atoms in the primitive cell, 15.16 Å³ per atom, 5.20 g/cm³", "Neighbours: Ba1 has 10 O at 2.65 to 2.97 Å. Ba2 has 8 O at 2.64 to 2.93 Å [1 more O at 3.52 Å]. V1 and V2 have 4 O at 1.64 to 1.77 Å [VO₄ tetrahedron, angles 103 to 114°]. Te has 4 O at 1.84 to 2.20 Å. O1 has 2 Te at 1.97 Å (112° apart) and 1 Ba at 2.70 Å. O2 has 1 V at 1.77 Å and 2 Te at 2.20 Å. O3, O4 and O5 have 1 V at 1.64 to 1.72 Å and 1 Ba at 2.64 to 2.69 Å. O6 has 1 Te at 1.84 Å and 3 Ba (1 at 2.77, 1 at 2.79 and 1 at 2.93 Å). O7 has 1 V at 1.77 Å, 1 Te at 2.07 Å (V–O–Te 114°) and 2 Ba at 2.91 and 2.97 Å. O8 has 1 V at 1.65 Å and 2 Ba at 2.76 and 2.78 Å. The shortest Ba–V distance is 3.35 Å.", "Formation energy: −2.444 eV per atom, from bcc Ba (space group Im-3m), bcc V (space group Im-3m), trigonal Te (space group P3_121) and O₂ molecules.", "Magnetism: no moments survive from a start with parallel spins.", "Band gap (LDA): 3.14 eV, indirect, from the zone-boundary point k = (0.5, 0, 0) to the zone-boundary point k = (0.5, 0, −0.5). The least direct gap is 3.17 eV, at a point near k = (0.48, 0.01, −0.26). Here k is in the reciprocal axes of the conventional cell."]}, "run_times": {"this_calculation": ["The learned potential PET-OMat, first guess at the structure, which DFT may not use (34 atoms): 14 s on 4 vCPUs (Intel Xeon).", "LDA single point, 2 runs (34 atoms): 11 s (72 k-points) and 24 s (3×3×3 k-mesh, spin-polarised) on 16 vCPUs.", "LDA relaxation (34 atoms, 3×3×3 k-mesh, 10 steps): 12 s on 16 vCPUs (AMD EPYC).", "LDA single point with band energies, 3 runs (34 atoms, 24 k-points): from 13 s (bands at 54 k-points) to 14 s (bands at 70 k-points) on 16 vCPUs (AMD EPYC), summing to 40 s.", "Together these used 24 vCPU-minutes."]}}